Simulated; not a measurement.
{"formula": "Mg2Pb", "space_group": "Fm-3m", "property": "relaxed structure and ground state", "method": {"name": "vdW-DF3-opt2", "program": "VASP 6.6.1", "in_general": "The crystal is relaxed with density functional theory in VASP, a plane-wave PAW code, using vdW-DF3-opt2, a nonlocal van der Waals functional, with spin. DFT starts from a learned potential's guess (PET-MAD or PET-OMat) where that lies near the starting structure, and from the starting structure too where the guess goes far. A few collinear magnetic orders are tried wherever a moment survives, and the relaxation keeps the starting symmetry unless such an order lowers it. All this is at 0 K, for perfectly ordered crystals, without zero-point energy, spin–orbit coupling or a Hubbard U. VASP gives the energies, forces and stresses, and our own optimiser moves the atoms and the cell, with the stress corrected for the finite cutoff."}, "values": {"volume_Å3_per_atom": 26.98, "density_g_per_cm3": 5.25, "formation_energy_eV_per_atom": -0.089, "band_gap_eV": 0.0, "magnetic_order": "none"}, "structure": {"cell": {"a": 6.867}, "sites": [["Mg", "8c", 0.25, 0.25, 0.25], ["Pb", "4a", 0, 0, 0]], "relaxed_in": "vdW-DF3-opt2", "starting_structure": "a measured one from the Crystallography Open Database", "before_relaxation": {"space_group": "Fm-3m", "cell": {"a": 6.815}, "sites": [["Mg", "8c", 0.25, 0.25, 0.25], ["Pb", "4a", 0, 0, 0]]}}, "measured": ["Measured at an unlisted temperature: a = 6.815 Å (Fässler and Kronseder, Zeitschrift für Kristallographie - New Crystal Structures 214, 438, 1999; COD 8101623). The relaxed volume is 2.3% larger."], "notes_on_the_results": {"notes": ["Relaxed Mg₂Pb: space group Fm-3m, 3 atoms in the primitive cell, 26.98 Å³ per atom, 5.25 g/cm³", "Neighbours: Mg has 4 Pb at 2.97 Å and 6 Mg at 3.43 Å. Pb has 8 Mg at 2.97 Å [cube].", "Formation energy: −0.089 eV per atom, from hcp Mg (space group P6_3/mmc) and fcc Pb (space group Fm-3m).", "Magnetism: no moments survive from a start with parallel spins.", "Band gap (vdW-DF3-opt2): none, as the valence and conduction bands overlap, by at least 0.16 eV. The density of states at the Fermi level, averaged over about 0.1 eV, is 0.08 per eV per atom."]}, "run_times": {"this_calculation": ["VASP, vdW-DF3-opt2 single point (3 atoms, 4×4×4 k-mesh, spin-polarised, light settings): 16 s on 16 vCPUs (Intel Xeon).", "The learned potential PET-OMat, finite-difference Hessian to precondition DFT's relaxation, 2 runs (3 atoms): 7 to 8 s each on 4 vCPUs (AMD EPYC).", "VASP, vdW-DF3-opt2 relaxation, 2 runs (3 atoms, 3 steps): 56 s (6×6×6 k-mesh) and 70 s (11×11×11 k-mesh) on 16 vCPUs.", "VASP, vdW-DF3-opt2 single point with band energies (3 atoms, 8×8×8 k-mesh, bands at 259 k-points): 45 s on 16 vCPUs (AMD EPYC).", "Together these used 51 vCPU-minutes."]}}